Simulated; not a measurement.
{"formula": "Li6Ho(BO3)3", "space_group": "P2_1/c", "property": "point defect", "of": {"defect": "Li vacancy", "site": ["Li", "4e", 0.4291, 0.0037, 0.3236]}, "method": {"name": "DD-RSH-CAM supercell at one k-point, with the atoms held where r²SCAN left them after a search in PBEsol, and corrected for its size", "program": "VASP 6.6.1, with our DFT code for the band gap and the permittivities, and pydefect 0.10.1 for the correction"}, "notes": ["In our tests on nine oxides of Zn, Cd or main-group metals, DD-RSH-CAM's gap was always wider than the measured one, by 0.7 eV on average. So this gap may be too wide, and levels may lie nearer one edge or both than is given.", "The remaining notes are on the crystal's structure and ground state.", "Ho is calculated as trivalent, with its 4f electrons held in the core, so their moment and levels are left out. Its PAW file is pslibrary's, regenerated with an added f projector that was set by agreement with VASP.", "The gap in r²SCAN is usually too narrow, but the 4f levels that are left out, above all Pr's and Tb's, can really lie inside a wide gap, and make the real one narrower still."], "caution": "Some of these results are doubtful; see the notes after them.", "structure": {"cell": {"a": 7.144, "b": 16.285, "c": 6.611, "beta": 105.28}, "sites": [["Li", "4e", 0.0459, 0.03, 0.1705], ["Li", "4e", 0.0609, 0.7049, 0.0457], ["Li", "4e", 0.1936, 0.5347, 0.0557], ["Li", "4e", 0.2154, 0.2058, 0.8657], ["Li", "4e", 0.3643, 0.0531, 0.9166], ["Li", "4e", 0.4291, 0.0037, 0.3236], ["Ho", "4e", 0.4194, 0.6903, 0.8475], ["B", "4e", 0.0599, 0.6155, 0.6892], ["B", "4e", 0.2147, 0.1213, 0.5001], ["B", "4e", 0.4145, 0.6354, 0.3381], ["O", "4e", 0.0363, 0.0884, 0.4141], ["O", "4e", 0.0782, 0.6987, 0.7292], ["O", "4e", 0.1076, 0.0788, 0.9241], ["O", "4e", 0.2237, 0.5685, 0.7711], ["O", "4e", 0.2409, 0.2032, 0.5581], ["O", "4e", 0.3526, 0.6854, 0.1648], ["O", "4e", 0.3818, 0.0744, 0.5401], ["O", "4e", 0.4104, 0.5525, 0.3238], ["O", "4e", 0.491, 0.674, 0.5289]], "relaxed_in": "r²SCAN", "starting_structure": "a measured one from the Crystallography Open Database"}, "values": {"host_band_gap_eV": 9.13, "stable_charges": [0, -1], "further_charges_may_be_stable": true, "transition_levels": [{"charges": "0/-1", "above_valence_band_eV": 2.5, "below_conduction_band_eV": 6.62}]}, "ground_state": {"method": "r²SCAN", "program": "our DFT code", "energy_above_hull_meV_per_atom": 2, "magnetic_order_without_4f_moments": "none"}, "notes_on_the_results": {"notes": ["Charges from +1 to −1 were calculated, in a supercell of 228 atoms whose images lie 10.9 Å apart. There, at one mean-value k-point, away from Γ, VASP relaxed eleven defect structures with PBEsol, and then, with r²SCAN, the best at each charge that the defect held. A relaxation stops, often at its first step in the second functional, once it is predicted to gain under 4 meV more in the first or 8 meV in the second, and that gain is counted. One that runs out of steps may have up to 50 meV left. The size correction (after Kumagai and Oba) uses a static permittivity of 6.9 to 9.0 by axis. Of three sites it is on the one that is lowest at a charge of −1, by 0.24 and 0.57 eV in PBEsol. Its other charges were started only there, and on another site its levels may differ. Of the six sites that Li has, only three were calculated.", "VASP then ran DD-RSH-CAM on three of the defect's structures and on the perfect cell, with the atoms held. Those are the states that were stable in r²SCAN or might become so, and the hybrid hasn't tested any other charge. The valence-band top is the perfect cell's highest level, moved by r²SCAN's step from its k-point to the true top, and the gap of 9.1 eV is DD-RSH-CAM's by our DFT code. The 4f electrons of Ho are held in the core, so any band edge, level or trapping that they would bring is left out. DD-RSH-CAM's share of exact exchange falls from 100% at short range to 38% at long range, which is the inverse of the crystal's electronic permittivity, and is half way between at 0.3 Å.", "As the Fermi level rises through the gap, the defect's charge goes from 0 to −1. (0/−1) lies 2.50 eV above the valence-band top and 6.62 eV below the conduction-band bottom. No positive state was found to be stable in the gap (but no starting structure put a second hole into the first one's distortion).", "Counting from the valence-band top, the study from r²SCAN's energies, in HSE06's gap of 6.6 eV, has (0/−1) at 1.61 eV. That puts (0/−1) 4.97 eV below HSE06's conduction-band bottom. That study's energy at a charge of 0 isn't plain r²SCAN's, whose self-interaction tends to spread a carrier. The trapped hole's energy is taken from its orbital, as calculated in the same structure without that carrier.", "At a charge of −1, its 4 nearest O (at first 1.84 to 1.93 Å away) move by up to 0.3 Å outwards. At a charge of 0, with one unpaired electron and 71% of the atoms' spin on one O, its 4 nearest O (at first 1.84 to 1.93 Å away) move by up to 0.2 Å outwards.", "At a charge of 0, DD-RSH-CAM leaves a force of 1.6 eV/Å, net of any in the perfect cell, on an atom, so that state might gain up to some tenths of an eV by relaxing. With self-interaction taken out, the study in r²SCAN traps a hole 1.61 eV from the valence-band top, at a charge of 0. Methods can differ by half an eV or more on such a carrier, even on one structure."], "on_the_method": {"known_error": "This sort of defect wasn't checked systematically, but donors' levels deeper than 0.1 eV were 0.4 eV from measured ones on average, and anion vacancies' 0.2 eV."}}, "run_times": {"this_property": ["Our DFT code, r²SCAN DFPT permittivity and Born charges with their ground state (76 atoms, 16 k-points): 12 min on 16 vCPUs (Intel Xeon).", "Our DFT code, RPA@r²SCAN dielectric matrix at one q-point with its ground state (76 atoms, 2 k-points, 3,095 empty bands, 100 eV screening cutoff): 4.1 min on 16 vCPUs (AMD EPYC).", "Our DFT code, DD-RSH-CAM single point (76 atoms, 10 k-points): 4.3 min on 32 vCPUs (Intel Xeon).", "Our DFT code, r²SCAN single point (76 atoms, 16 k-points): 13 s on 16 vCPUs (AMD EPYC).", "Our DFT code, HSE06 single point (76 atoms, 10 k-points): 3.0 min on 32 vCPUs (AMD EPYC).", "Our DFT code, r²SCAN single point with band energies (76 atoms, 24 k-points, bands at 4 k-points): 19 s on 16 vCPUs (AMD EPYC).", "Our DFT code, r²SCAN DFPT Γ-point phonons, permittivity and Born charges with their ground state (76 atoms, 16 k-points): 1.8 h on 16 vCPUs (AMD EPYC).", "pydefect, finite-size charge corrections, 21 runs: 3 to 29 s each on 4 vCPUs, summing to 2.3 min.", "Its runs, timed or not, include those on the perfect crystal, and the semilocal search for the defect's structures."]}}